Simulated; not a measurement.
{"material": "amorphous Hf₈₀Ti₁₃Ta₇ oxide", "family": "optical oxide films and glasses", "design": {"base": "Hf", "second": "Ti", "second_percent": 13, "third": "Ta", "third_percent": 7, "fourth": null, "fourth_percent": 0}, "nominal_atomic_percent": {"Hf": 26.36, "O": 67.05, "Ta": 2.31, "Ti": 4.28}, "method": "One cell of this glass, which learned potentials quenched from the melt and DFT then relaxed. One cell's values scatter about the glass's. Springs kept the hot anions from pairing. So fast a quench leaves more disorder than a real glass has, and the composition may really crystallise or unmix. VASP then calculated the cells in r²SCAN+rVV10 at one k-point, without spin. A cell counts as relaxed if no force is over 0.15 eV/Å. A learned potential proposes how the ions follow a strain or a field, and directions in which it slides are pinned. That can leave one cell's modulus a fifth too high. The moduli are Voigt's averages, an upper bound. Neighbours are counted within 1.32 times the cation's usual distance to its three nearest anions, and their means are over the cations. The mean bond length averages each kind of bond's median. The formation energy is from the elements' crystals and molecules, whose runs had their own cutoff and k-meshes, with no correction. The electrons' responses are plain r²SCAN's. The spectrum is of independent electrons on a finer mesh, with the empty bands raised by HSE06's shift. Tauc's line is fitted where α is 30,000 to 200,000 per cm, and no gap is given where it ends well below the cells' lowest transitions. The index is at 633 nm, from ε∞ in a finite field, with that spectrum's dispersion.", "check_against_measurements": {"summary": "Against measurements on dense films and bulk glasses of oxides and oxynitrides, this method's mean error, and its root-mean-square error in a change, were: density 1% low and 5% (45 cases); Young's modulus 18% low and 21% (29 cases); index 1% high and 3% (34 cases); dielectric constant κ 3% low and 37% (76 cases); Tauc gap 13% low and 23% (31 cases, and 1 with no value). Over amorphous materials of all sorts, they were 1% high and 2% for 50 bond lengths, and 1% high and 13% for 53 coordination numbers. No formation energy or thermal conductivity was compared.", "properties": {"density": {"bar": "met", "least_change_taken_as_resolved": "12%"}, "Young's modulus": {"bar": "missed, with an error in a change of 21% (23% among films), against a bar of 11% and 64% for predicting no change", "least_change_taken_as_resolved": "26%"}, "refractive index": {"bar": "missed, with an error in a change of 4.1% among films, against a bar of 3.5% and 19% for predicting no change", "least_change_taken_as_resolved": "7%"}, "dielectric constant κ": {"bar": "missed, with an error in a change of 37% (45% among films), against a bar of 15% and 90% for predicting no change", "least_change_taken_as_resolved": "57%"}, "Tauc gap": {"bar": "missed, with an error in a change of 23%, against a bar of 9% and 39% for predicting no change", "least_change_taken_as_resolved": "26%"}, "mean bond length": {"bar": "missed, with an error in a change of 2.7% among films, against a bar of 2% and 22% for predicting no change", "least_change_taken_as_resolved": "4%"}, "mean coordination number": {"bar": "missed, with an error in a change of 13% (15% among films), against a bar of 10% and 69% for predicting no change", "least_change_taken_as_resolved": "17%"}}}, "atoms_in_the_cell": {"Hf": 25, "O": 68, "Ta": 4, "Ti": 4}, "density_g_per_cm3": 8.8, "youngs_modulus_gpa": 135.101, "mean_coordination": 6.364, "mean_bond_length_angstrom": 2.067, "formation_energy_ev_per_atom": -3.586, "bulk_modulus_gpa": 124.591, "shear_modulus_gpa": 51.203, "failures": [], "structure_from_the_learned_potential": {"cubic_cell_side_angstrom": 10.775, "positions_angstrom": {"Hf": [[2.67, 4.266, 8.291], [2.83, 1.695, 9.863], [8.451, 9.162, 8.193], [8.903, 1.009, 4.592], [4.724, 0.489, 4.696], [0.736, 9.532, 10.416], [4.0, 9.863, 1.373], [5.995, 8.703, 6.206], [4.03, 7.114, 9.386], [3.788, 6.453, 2.465], [7.199, 2.973, 1.592], [3.526, 6.375, 6.146], [5.85, 10.675, 9.771], [0.512, 6.747, 8.208], [6.969, 9.155, 2.678], [6.859, 5.776, 4.347], [0.942, 6.91, 3.714], [0.146, 1.763, 1.928], [10.033, 4.247, 6.302], [0.402, 1.026, 7.573], [6.388, 6.135, 0.743], [9.042, 1.151, 10.059], [1.511, 5.015, 0.531], [2.475, 2.64, 5.561], [3.73, 2.52, 2.091]], "O": [[6.377, 9.581, 8.067], [7.874, 10.332, 9.828], [8.148, 5.543, 10.597], [2.367, 5.886, 9.587], [9.963, 7.919, 7.178], [4.195, 5.632, 7.96], [10.619, 0.496, 0.374], [2.812, 6.193, 4.211], [0.025, 6.189, 10.373], [7.336, 7.242, 7.191], [1.714, 7.025, 6.609], [5.916, 9.673, 4.363], [0.269, 3.892, 1.795], [4.598, 2.175, 5.832], [0.224, 5.008, 4.505], [4.227, 3.173, 9.25], [6.079, 9.968, 0.991], [9.054, 2.261, 1.036], [1.721, 3.446, 10.002], [8.225, 10.614, 3.138], [7.935, 4.545, 2.759], [4.616, 8.314, 2.486], [8.058, 9.367, 6.1], [8.756, 7.633, 9.463], [5.708, 2.398, 2.673], [10.244, 0.165, 5.875], [2.205, 2.209, 7.742], [4.318, 10.048, 6.254], [7.567, 7.702, 4.165], [8.492, 2.829, 6.1], [2.116, 9.546, 0.965], [10.082, 10.323, 8.704], [7.616, 7.561, 1.461], [1.631, 10.049, 6.805], [1.725, 0.167, 9.167], [4.241, 9.188, 9.906], [10.386, 8.31, 4.56], [6.831, 1.235, 5.091], [4.118, 8.071, 7.495], [9.6, 2.586, 3.548], [3.954, 0.436, 2.845], [1.799, 6.644, 1.879], [5.662, 5.705, 2.693], [6.078, 6.763, 9.554], [6.845, 4.333, 8.3], [3.011, 4.407, 6.216], [10.123, 8.603, 0.74], [2.499, 0.615, 4.931], [0.209, 0.351, 3.412], [6.087, 4.098, 0.37], [9.877, 2.151, 8.571], [1.964, 8.738, 3.967], [0.457, 2.576, 5.993], [5.316, 6.949, 5.306], [4.394, 6.621, 0.519], [6.395, 1.837, 8.052], [3.271, 4.445, 1.509], [6.205, 4.341, 5.557], [2.663, 2.915, 3.647], [0.804, 4.8, 7.603], [9.326, 5.424, 7.848], [8.762, 5.728, 5.251], [4.14, 0.493, 8.536], [10.046, 6.281, 2.397], [4.345, 1.041, 0.282], [6.951, 1.834, 10.488], [1.793, 8.351, 9.001], [2.043, 1.779, 1.133]], "Ta": [[6.537, 2.67, 6.327], [3.167, 9.766, 7.942], [1.087, 10.124, 4.801], [7.749, 6.052, 8.679]], "Ti": [[8.97, 7.761, 5.555], [9.846, 4.548, 3.082], [9.414, 7.011, 0.598], [6.028, 3.153, 9.416]]}}, "structure_relaxed_by_dft": {"cubic_cell_side_angstrom": 10.685, "positions_angstrom": {"Hf": [[2.645, 4.229, 8.244], [2.789, 1.676, 9.806], [8.371, 9.077, 8.107], [8.759, 0.998, 4.563], [4.795, 0.662, 4.537], [0.724, 9.428, 10.284], [3.992, 9.806, 1.306], [5.899, 8.672, 6.092], [3.962, 7.072, 9.321], [3.715, 6.484, 2.454], [7.363, 2.753, 1.81], [3.463, 6.354, 6.087], [5.855, 10.626, 9.637], [0.489, 6.67, 8.137], [6.856, 9.054, 2.603], [6.725, 5.701, 4.325], [0.91, 6.872, 3.699], [0.215, 1.802, 1.846], [9.963, 4.159, 6.248], [0.421, 1.005, 7.454], [6.3, 5.887, 0.805], [9.023, 1.185, 9.912], [1.458, 4.964, 0.568], [2.542, 2.63, 5.519], [3.978, 2.594, 1.972]], "O": [[6.326, 9.472, 7.976], [7.858, 10.255, 9.718], [8.007, 5.341, 10.472], [2.322, 5.834, 9.544], [9.827, 7.82, 7.125], [4.132, 5.605, 7.889], [10.636, 0.539, 0.294], [2.741, 6.141, 4.176], [10.647, 6.146, 10.271], [7.208, 7.117, 7.061], [1.634, 6.992, 6.502], [5.849, 9.661, 4.275], [0.298, 3.894, 1.938], [4.61, 2.154, 5.996], [0.241, 4.958, 4.481], [4.196, 3.174, 9.255], [6.061, 9.875, 0.919], [9.169, 2.386, 0.871], [1.648, 3.393, 9.934], [8.077, 10.589, 3.046], [7.759, 4.642, 2.612], [4.645, 8.304, 2.469], [7.984, 9.286, 6.019], [8.547, 7.516, 9.38], [5.845, 2.138, 2.907], [10.14, 0.152, 5.802], [2.202, 2.205, 7.662], [4.302, 10.056, 6.157], [7.465, 7.627, 4.121], [8.435, 2.767, 6.102], [2.099, 9.47, 0.924], [10.021, 10.233, 8.593], [7.479, 7.407, 1.424], [1.632, 9.977, 6.672], [1.733, 0.144, 9.035], [4.212, 9.148, 9.775], [10.272, 8.272, 4.512], [6.797, 1.161, 5.279], [4.1, 8.017, 7.39], [9.109, 2.609, 3.371], [3.958, 0.472, 2.724], [1.732, 6.641, 1.851], [5.482, 5.59, 2.733], [5.959, 6.523, 9.489], [6.744, 4.13, 8.226], [2.939, 4.413, 6.176], [9.943, 8.571, 0.677], [2.502, 0.656, 4.786], [0.144, 0.484, 3.379], [5.887, 3.807, 0.689], [9.83, 2.18, 8.412], [1.945, 8.694, 3.858], [0.493, 2.531, 5.834], [5.216, 6.921, 5.196], [4.363, 6.623, 0.541], [6.381, 1.692, 8.233], [3.209, 4.473, 1.499], [6.169, 4.271, 5.571], [3.242, 2.926, 3.719], [0.785, 4.744, 7.563], [9.188, 5.325, 7.74], [8.684, 5.573, 5.079], [4.114, 0.551, 8.454], [9.908, 6.275, 2.381], [4.405, 1.096, 0.242], [7.015, 1.785, 10.58], [1.785, 8.251, 8.903], [2.15, 1.846, 1.199]], "Ta": [[6.481, 2.655, 6.485], [3.193, 9.737, 7.811], [1.088, 10.096, 4.708], [7.607, 5.939, 8.572]], "Ti": [[8.858, 7.694, 5.479], [9.659, 4.622, 3.119], [9.246, 6.971, 0.547], [5.988, 3.068, 9.537]]}}, "run_times": ["melt and quench on the learned potential PET-MAD-S 1.6 (with VASP's single points, to correct its pressure), 6 runs (97 to 101 atoms): 3,005 to 5,341 s each on 4 vCPUs (Intel Xeon).", "r²SCAN+rVV10 relaxation in VASP, 6 runs (97 to 101 atoms): 951 to 4,821 s each on 16 vCPUs (AMD EPYC, Intel Xeon).", "r²SCAN response to a field in VASP, 4 runs (97 to 100 atoms): 890 to 2,576 s each on 16 vCPUs (AMD EPYC, Intel Xeon).", "r²SCAN+rVV10 force constants in VASP, 4 runs (97 to 100 atoms): 530 to 1,018 s each on 16 vCPUs (AMD EPYC, Intel Xeon).", "r²SCAN+rVV10 elastic constants in VASP, 6 runs (97 to 101 atoms): 1,431 to 1,927 s each on 16 vCPUs (AMD EPYC, Intel Xeon).", "HSE06 levels in VASP, 4 runs (97 to 100 atoms): 167 to 371 s each on 16 vCPUs (AMD EPYC, Intel Xeon).", "r²SCAN optical spectrum in VASP, 4 runs (97 to 100 atoms): 557 to 1,183 s each on 16 vCPUs (AMD EPYC)."]}